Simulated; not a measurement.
{"formula": "Sc5Mg4Hf", "space_group": "P4/mmm", "property": "relaxed structure and formation energy", "method": {"name": "r²SCAN", "program": "dft", "known_error": "On alloys and other crystals with few anions or none in our tests, it missed measured formation enthalpies by 0.05 eV per atom and volumes by 1.5% on average. Its competing phases and elements may have used any of our builds. Put on one zero, their energies agreed within 0.13 meV per atom in nine of ten, but about one magnetic run in fifty ended in another state."}, "notes": ["A learned potential took the relaxation's first steps, and DFT finished it. No distortion of lower symmetry was looked for, except any that an order of spins or orbitals brings, so the crystal may be unstable against one.", "The values with spin–orbit coupling rest on a further run, with no atom moved. All the others leave it out.", "The hull is built from a list of measured and predicted phases of these elements, in the same method. Most of those were relaxed by a learned potential and then loosely by DFT, which in a few left the potential's cell as it was.", "In our tests the cohesive energies of 22 transition metals missed by 0.4 eV per atom on average, and a compound carries its elements' errors in proportion.", "The states at the Fermi level are averaged over about 0.1 eV.", "A label such as Sc1 counts that element's sites, in the structure's order.", "The formation energy is relative to hcp Sc (ferromagnetic in r²SCAN, unlike the real metal; the moments lower that metal by about 40 meV per Sc atom), hcp Mg and hcp Hf.", "Our list of phases has no other structure of this formula, so none was compared."], "values": {"formation_energy_eV_per_atom": -0.014, "energy_above_hull_meV_per_atom": 19, "cohesive_energy_eV_per_atom": 3.35, "band_gap_eV": 0.0, "states_at_fermi_level_per_eV_per_atom": 0.82, "unenhanced_sommerfeld_coefficient_mJ_per_K2_per_mol_of_atoms": 1.93, "density_g_per_cm3": 3.55, "volume_Å3_per_atom": 23.42, "magnetic_order": "none", "formation_energy_with_spin_orbit_eV_per_atom": -0.015, "band_gap_with_spin_orbit_eV": 0.0, "states_at_fermi_level_with_spin_orbit_per_eV_per_atom": 0.83, "dimensions_of_bonding": 3, "is_polar": false, "nearest_neighbours_Å": {"Sc–Hf": 3.15, "Sc–Mg": 3.18}, "neighbours": {"Sc1": "8 Mg at 3.19 Å and 4 Sc at 3.25 Å [cuboctahedron]", "Sc2": "8 Mg (4 at 3.18 and 4 at 3.19 Å) and 4 Sc at 3.25 Å [cuboctahedron]", "Sc3": "4 Hf at 3.15 Å, 4 Mg at 3.25 Å and 4 Sc at 3.25 Å [cuboctahedron]", "Mg1": "8 Sc at 3.19 Å and 4 Mg at 3.25 Å [cuboctahedron]", "Mg2": "8 Sc (4 at 3.18 and 4 at 3.25 Å) and 4 Mg at 3.25 Å [cuboctahedron]", "Hf": "8 Sc at 3.15 Å and 4 Hf at 3.25 Å [cuboctahedron]"}, "lowest_mixture_of_other_formulas": [{"formula": "Sc4Mg3", "space_group": "I4/mmm", "share_of_atoms": 0.56, "formation_energy_eV_per_atom": -0.036, "structure_is_from": "Alexandria"}, {"formula": "ScMg", "space_group": "Pm-3m", "share_of_atoms": 0.32, "formation_energy_eV_per_atom": -0.039, "structure_is_from": "the Materials Project"}, {"formula": "ScHf5", "space_group": "P-62m", "share_of_atoms": 0.12, "formation_energy_eV_per_atom": -0.006, "structure_is_from": "the Materials Project"}], "energy_above_that_mixture_meV_per_atom": 19}, "structure": {"cell": {"a": 3.25, "c": 22.167}, "sites": [["Sc", "1a", 0, 0, 0], ["Sc", "2g", 0, 0, 0.1999], ["Sc", "2g", 0, 0, 0.4027], ["Mg", "2h", 0.5, 0.5, 0.0999], ["Mg", "2h", 0.5, 0.5, 0.2993], ["Hf", "1d", 0.5, 0.5, 0.5]], "relaxed_in": "r²SCAN", "before_relaxation": {"source": "a calculated one from the Alexandria database", "space_group": "P4/mmm", "cell": {"a": 3.283, "c": 21.668}, "sites": [["Sc", "1a", 0, 0, 0], ["Sc", "2g", 0, 0, 0.1972], ["Sc", "2g", 0, 0, 0.4016], ["Mg", "2h", 0.5, 0.5, 0.0987], ["Mg", "2h", 0.5, 0.5, 0.2969], ["Hf", "1d", 0.5, 0.5, 0.5]]}}, "notes_on_the_results": {"notes": ["No lower state came from starting with parallel or opposed spins. The first, coarse run had moments, which died in the relaxation."]}, "run_times": {"relaxation_and_ground_state": ["The learned potential PET-MAD, first guess at the structure, which DFT may not use (10 atoms): 13 s on 4 vCPUs (AMD EPYC).", "r²SCAN single point, 14 runs (10 atoms): from 12 s (242 k-points, light settings) to 36 s (196 k-points, spin-polarised, light settings) on 4 vCPUs (AMD EPYC), summing to 5.4 min.", "r²SCAN single point, 6 runs (20 atoms, spin-polarised, light settings): from 12 s (98 k-points) to 27 s (144 k-points) on 16 vCPUs (AMD EPYC), summing to 1.9 min.", "r²SCAN relaxation, 2 runs (10 atoms, 162 k-points, spin-polarised, 5 steps): 17 to 18 s each on 16 vCPUs (AMD EPYC).", "r²SCAN single point with band energies (10 atoms, 196 k-points, bands at 120 k-points): 11 s on 16 vCPUs (AMD EPYC).", "r²SCAN single point with density of states (10 atoms, 98 k-points, 784-point k-mesh for the density of states): 25 s on 4 vCPUs (AMD EPYC).", "r²SCAN+SOC single point with density of states (10 atoms, 98 k-points, 784-point k-mesh for the density of states): 19 s on 16 vCPUs (AMD EPYC).", "Together these used 72 vCPU-minutes."]}}